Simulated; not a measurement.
{"series": "The residual resistivity of amorphous Ru–Ta", "what_changes": "the share of Ta", "about": "These values are gathered from the members' own records, and the series may have further members that aren't given here. A pair of members is compared in the methods that have both. The methods disagree on it if two put it in opposite orders, each by more than any stated margin, and it's otherwise too close to tell if one is within that margin. Signs are counted likewise. A percentage is null where the mean size is within the margin. Agreement between methods doesn't show that they're right.", "quantities": [{"quantity": "the residual resistivity, in µΩ·cm", "methods_and_checks": ["The Kubo–Greenwood formula on plane-wave DFT in VASP, with our own extrapolation from an added scattering rate η to none, in three glasses of about 140 atoms that a learned potential quenched, with their atoms at rest after relaxations by a learned potential and then PBEsol. The cells' scatter leaves a value unsure by several per cent or more, in all the methods alike, so close members' order is unsure. We haven't tested the size of the glass's cell, or the speed of its quench. This method missed its lab check on glasses. r²SCAN (or PBEsol, for one with moments) was off by a factor of 1.5 on average, where our limit for passing is 1.35, against the measured resistivities of 14 amorphous alloys of transition metals with Si, Al or N. It was too low for 12 of them, and sevenfold too low for the richest in Si. It also put two of Ti with Si in the wrong order, among three pairs that differ only in composition. All were of two elements, only one had N, and none had Cu, Ru, Rh, Ir, B, C, O or two transition metals."], "members": [{"member": "35.0 at.% Ta", "r²SCAN": 139.0, "PBEsol": 132.0, "LDA": 129.0}, {"member": "50.0 at.% Ta", "note": "A glass began to crystallise in its first quench, and was cooled again faster.", "r²SCAN": 151.0, "PBEsol": 142.0, "LDA": 139.0}, {"member": "65.0 at.% Ta", "r²SCAN": 139.0, "PBEsol": 130.0, "LDA": 126.0}], "agreement": {"margin": 10.0, "all methods": {"on_each_member's_sign": {"agree": 3, "disagree": 0}, "on_each_pair's_order": {"agree": 1, "disagree": 0, "too_close_to_tell": 2}}, "PBEsol against r²SCAN": {"on_each_member's_sign": {"agree": 3, "disagree": 0}, "on_each_pair's_order": {"agree": 1, "disagree": 0, "too_close_to_tell": 2}, "mean_difference": -8.33, "mean_absolute_difference_as_percent_of_the_mean_size": 5.8, "mean_absolute_difference_in_changes_between_members_as_percent_of_their_mean_size": null}, "LDA against r²SCAN": {"on_each_member's_sign": {"agree": 3, "disagree": 0}, "on_each_pair's_order": {"agree": 1, "disagree": 0, "too_close_to_tell": 2}, "mean_difference": -11.7, "mean_absolute_difference_as_percent_of_the_mean_size": 8.2, "mean_absolute_difference_in_changes_between_members_as_percent_of_their_mean_size": null}}}]}